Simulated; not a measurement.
{"formula": "BaSrSnBr6", "space_group": "P4_2nm", "property": "Mössbauer parameters", "of": {"nucleus": "119Sn"}, "method": {"name": "r²SCAN+rVV10", "program": "dft", "known_error": "In our tests its isomer shifts missed 27 measured ones by 0.12 mm/s on average, and its splittings were typically a quarter off, and too large for tin(II)."}, "notes": ["The parameters are for atoms at rest. Velocities are for the γ ray of 23.87 keV. The splitting has the sign of eQVzz, for the excited level's tabulated quadrupole moment Q of −132 mb (Stone, IAEA, INDC(NDS)-0833, 2021).", "The isomer shift is against CaSnO₃ or SnO₂, from the density at the nucleus by a straight line that is fitted to the measured shifts of 27 sites. How well it ranks similar crystals hasn't been tested.", "Spin–orbit coupling is left out, which can move the gradients at and beside Sn. In our tests it moved some heavy elements' by next to nothing, and Bi's in Bi₂Se₃ by over half.", "The remaining notes are on the crystal's structure and ground state.", "The gap of a halide in r²SCAN+rVV10 is typically 25 to 35% too narrow, by our tests.", "With spin–orbit coupling a gap in r²SCAN+rVV10 is usually too narrow, so it needn't be nearer the real one than the gap without."], "values": {"sites": {"Sn": {"isomer_shift_mm_per_s": 4.25, "quadrupole_splitting_mm_per_s": 0.12, "Vzz_1e21_V_per_m2": -1.4, "asymmetry": 0.51, "Vzz_axis": "along c"}}}, "structure": {"cell": {"a": 7.124, "c": 14.078}, "sites": [["Ba", "2a", 0, 0, 0], ["Sr", "2a", 0, 0, 0.3334], ["Sn", "2a", 0, 0, 0.6674], ["Br", "4c", 0.1861, 0.1861, 0.5031], ["Br", "4c", 0.1992, 0.1992, 0.8231], ["Br", "4c", 0.2049, 0.2049, 0.1744]], "relaxed_in": "r²SCAN+rVV10", "starting_structure": "a calculated one from the Alexandria database"}, "ground_state": {"method": "r²SCAN+rVV10", "program": "dft", "energy_above_hull_meV_per_atom": 98, "magnetic_order": "none"}, "notes_on_the_results": {"notes": ["By Löwdin's projections, Sn's valence shell holds 1.95 s and 1.38 p electrons, of which the p orbital along the axis of Vzz holds 0.47 electrons, and the two across it 0.45 each on average. These counts move charge from anions to cations, so they compare only between sites with like neighbours, and to about 0.03 electron. In our tests an imbalance of under 0.2 electron followed the gradient poorly. In a few test crystals an s electron was worth about +3.6 mm/s of shift, and a p electron −0.4."]}, "run_times": {"this_property": ["r²SCAN+rVV10 single point with electric field gradients (18 atoms, 64 k-points): 20 s on 4 vCPUs (AMD EPYC).", "r²SCAN+rVV10 single point (18 atoms, 64 k-points): 32 s on 4 vCPUs (AMD EPYC).", "Together these used 3.5 vCPU-minutes."]}}